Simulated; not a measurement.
{"formula": "NaTmGeO4", "space_group": "Pnma", "property": "relaxed structure and formation energy", "method": {"name": "r²SCAN", "program": "our DFT code", "known_error": "On compounds of trivalent lanthanides with 4f in the core in our tests, it missed measured volumes by 1.5% and five formation enthalpies by 0.1 eV per atom on average. Its competing phases and elements may have used any of our builds. Put on one zero, their energies agreed within 0.13 meV per atom in nine of ten, but about one magnetic run in fifty ended in another state."}, "notes": ["A learned potential took the relaxation's first steps, and DFT finished it. No distortion of lower symmetry was looked for, except any that an order of spins or orbitals brings, so the crystal may be unstable against one.", "The hull is built from a list of measured and predicted phases of these elements, in the same method. Most of those were relaxed by a learned potential and then loosely by DFT, which in a few left the potential's cell as it was.", "A label such as O1 counts that element's sites, in the structure's order.", "The formation energy is relative to bcc Na, hcp Tm (taken without spin, though weak 5d moments would lower that metal by about 25 meV per atom in r²SCAN with 4f frozen), diamond Ge and O₂ molecules.", "Our list of phases has no other structure of this formula, so none was compared.", "Tm is calculated as trivalent, with its 4f electrons held in the core, so their moment and levels are left out. Its PAW file is pslibrary's, regenerated with an added f projector that was set by agreement with VASP.", "Holding 4f in the core leaves false steps in formation energy from one lanthanide to the next. In our tests against measurement, and relative to La₂O₃, the sesquioxides in plain r²SCAN are bound too weakly by 0.4 eV for each Pr, 0.25 for Nd and 0.1 for Sm, and too strongly by up to 0.1 for Tb to Er and 0.2 for Tm. Gd's and Lu's, with 4f in the valence, are 0.15 and 0.2 too weak on that scale. The steps are smaller in alloys. The energy above the hull mostly cancels these steps. A frozen 4f shell overstates the lanthanides' contraction. In our r²SCAN tests against measured cells, insulators' volumes were typically 2% too large with Pr or Nd and 1 to 2% too small with Dy to Tm, against 0.5% too large with Y, La or Lu. Tm's empty 4f level may really lie below the conduction band, and narrow the gap.", "The gap in r²SCAN is usually too narrow, unless a real 4f level lies inside it."], "structure": {"cell": {"a": 11.272, "b": 6.344, "c": 5.231}, "sites": [["Na", "4a", 0, 0, 0], ["Tm", "4c", 0.2233, 0.25, 0.4951], ["Ge", "4c", 0.4022, 0.25, 0.0535], ["O", "4c", 0.0468, 0.25, 0.3279], ["O", "4c", 0.3888, 0.25, 0.7248], ["O", "8d", 0.1752, 0.5402, 0.7091]], "relaxed_in": "r²SCAN", "before_relaxation": {"source": "a calculated one from the Materials Project", "space_group": "Pnma", "cell": {"a": 11.393, "b": 6.428, "c": 5.301}, "sites": [["Na", "4a", 0, 0, 0], ["Tm", "4c", 0.2231, 0.25, 0.4938], ["Ge", "4c", 0.4014, 0.25, 0.0513], ["O", "4c", 0.0462, 0.25, 0.3313], ["O", "4c", 0.3876, 0.25, 0.7234], ["O", "8d", 0.1764, 0.5407, 0.7074]]}}, "values": {"formation_energy_eV_per_atom": -2.731, "energy_above_hull_meV_per_atom": 0, "band_gap_eV": 4.42, "gap_is_direct": false, "least_direct_gap_eV": 4.56, "density_g_per_cm3": 5.83, "volume_Å3_per_atom": 13.36, "magnetic_order_without_4f_moments": "none", "dimensions_of_bonding": 3, "is_polar": false, "nearest_neighbours_Å": {"Ge–O": 1.73, "Tm–O": 2.17, "Na–O": 2.34}, "neighbours": {"Na": "6 O (2 at 2.34, 2 at 2.39 and 2 at 2.51 Å) [NaO₆ octahedron, angles 71 to 109°]", "Tm": "6 O (1 at 2.17, 3 at 2.22 and 2 at 2.31 Å) [TmO₆ octahedron, angles 71 to 112°]", "Ge": "4 O (1 at 1.73, 1 at 1.74 and 2 at 1.79 Å) [GeO₄ tetrahedron, angles 96 to 116°]", "O1": "1 Ge at 1.74 Å, 1 Tm at 2.17 Å and 2 Na at 2.39 Å", "O2": "1 Ge at 1.73 Å, 1 Tm at 2.22 Å and 2 Na at 2.34 Å", "O3": "1 Ge at 1.79 Å, 2 Tm at 2.22 and 2.31 Å and 1 Na at 2.51 Å"}, "shortest_distances_of_other_pairs_Å": {"Na–Ge": 3.03, "Tm–Ge": 3.07, "Na–Na": 3.17, "Na–Tm": 3.5, "Ge–Ge": 3.9}, "lowest_mixture_of_other_formulas": [{"formula": "Na2GeO3", "space_group": "Cmc2_1", "share_of_atoms": 0.429, "formation_energy_eV_per_atom": -1.948, "structure_is_from": "the Materials Project"}, {"formula": "Tm2Ge2O7", "space_group": "Fd-3m", "share_of_atoms": 0.393, "formation_energy_eV_per_atom": -2.918, "structure_is_by_analogy": true}, {"formula": "Tm2O3", "space_group": "Ia-3", "share_of_atoms": 0.179, "formation_energy_eV_per_atom": -4.015, "structure_is_from": "the Materials Project"}], "energy_above_that_mixture_meV_per_atom": -33}, "notes_on_the_results": {"notes": ["Through its 6 O, Na shares edges with 2 Na, 2 Tm and 2 Ge, and corners with 4 Tm and 2 Ge. Through its 6 O, Tm shares edges with 2 Na and 1 Ge, and corners with 4 Na, 4 Tm (Tm–O–Tm 133°) and 4 Ge. Through its 4 O, Ge shares edges with 2 Na and 1 Tm, and corners with 2 Na and 4 Tm.", "The Tm₂Ge₂O₇ in the mixture lies 19 meV per atom below a measured form, which is in space group P4_12_12 (COD 1563637).", "The relaxed crystal is itself among the listed phases, one from the Materials Project, and the Materials Project or the COD lists a sample in its space group.", "No moments survive from a start with parallel spins.", "The band gap is indirect, from the zone-boundary point k = (0.5, 0, 0.5) to Γ. The least direct gap lies at Γ. Here k is in the reciprocal axes of the conventional cell."]}, "run_times": {"relaxation_and_ground_state": ["The learned potential PET-OMat, first guess at the structure, which DFT may not use (28 atoms): 8 s on 4 vCPUs (Intel Xeon).", "Our DFT code, r²SCAN single point (28 atoms, 24 k-points, spin-polarised): 29 s on 4 vCPUs (AMD EPYC).", "Our DFT code, r²SCAN single point (28 atoms, 108 k-points): 15 s on 16 vCPUs (AMD EPYC).", "Our DFT code, r²SCAN relaxation (28 atoms, 24 k-points, 7 steps): 15 s on 16 vCPUs (AMD EPYC).", "Our DFT code, r²SCAN single point with band energies (28 atoms, 24 k-points, bands at 55 k-points): 16 s on 16 vCPUs (AMD EPYC).", "Our DFT code, r²SCAN single point with band energies (28 atoms, 24 k-points, bands at 15 k-points): 17 s on 4 vCPUs (AMD EPYC).", "Together these used 16 vCPU-minutes."]}}